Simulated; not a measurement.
{"formula": "Eu2YTaO7", "space_group": "Cmcm", "property": "refractive index and optical absorption", "method": {"name": "r²SCAN by independent particles, moved to HSE06's gap, without excitons, local fields, phonons or spin–orbit coupling", "program": "dft", "known_error": "We have no test on magnets, and in our tests on 54 other crystals with direct gaps over 1.2 eV, it missed the refractive index measured below the gap by 3% on average."}, "notes": ["Spin–orbit coupling, which is left out, splits a partly filled f shell, and may change the gap and this spectrum markedly.", "The onsets share the error of HSE06's gap. We have no test on trivalent europium, whose empty 4f level may set the gap, and in our tests on three chalcogenides of divalent europium, whose gaps start from 4f levels, HSE06 was 1 to 1.5 eV narrower than the measured gap.", "Coordinates of k are in the reciprocal axes of the conventional cell.", "The remaining notes are on the crystal's structure and ground state.", "r²SCAN puts Eu's filled 4f levels too high, which narrows the gap of a compound of divalent Eu or closes it, and its volume can be 5% too small. It also binds trivalent Eu too weakly, by about 0.6 eV for each Eu atom beyond its usual error, in our test against measurement.", "Beside the open 4f shell of trivalent Ce, Eu or Yb, the gap in r²SCAN usually opens at the 4f levels, and was 4 to 8 times too narrow in our tests on five oxides.", "r²SCAN can choose the wrong magnetic order, or give one to a crystal that really has none."], "caution": "Some of these results are doubtful; see the notes after them.", "structure": {"cell": {"a": 7.374, "b": 10.702, "c": 7.581}, "sites": [["Eu", "8g", 0.235, 0.2666, 0.25], ["Y", "4a", 0, 0, 0], ["Ta", "4b", 0, 0.5, 0], ["O", "4c", 0, 0.1348, 0.25], ["O", "4c", 0, 0.4414, 0.25], ["O", "4c", 0, 0.876, 0.25], ["O", "16h", 0.199, 0.3779, 0.5294]], "relaxed_in": "r²SCAN", "starting_structure": "a guess, made by putting other elements into another crystal's structure, and relaxing or resizing it with learned potentials"}, "values": {"refractive_index_at_long_wavelengths": 1.99, "electronic_permittivity": 3.98, "refractive_index_at_589_nm": 2.04, "refractive_index_at_589_nm_by_polarisation": {"along a": 2.11, "along b": 2.03, "along c": 1.97}, "birefringence_at_long_wavelengths": 0.11, "birefringence_at_589_nm": 0.134, "abbe_number": 27, "onset_of_direct_absorption_at_1_per_μm_eV": 3.47, "onset_above_band_gap_eV": 0.31, "onset_of_direct_absorption_at_10_per_μm_eV": 3.56, "direct_absorption_at_589_nm_per_μm": 0, "efficiency_of_an_ideal_solar_cell_0.5_μm_thick_by_direct_absorption_percent": 1.5}, "ground_state": {"method": "r²SCAN", "program": "dft", "energy_above_hull_meV_per_atom": 34, "magnetic_order": "ferromagnetic", "kind_of_order_is_decided_in_this_method": false}, "notes_on_the_results": {"notes": ["Every transition is moved up by 2.82 eV, which makes the least direct gap 3.17 eV, as in HSE06. That is also its band gap, to within 0.02 eV.", "The transition across r²SCAN's least direct gap, at the zone-boundary point k = (0, 1, 0), is forbidden or nearly so: its Kane energy 2|p|²/m is under 0.01 eV. No transition at that point up to 3.0 eV higher has a mean Kane energy of 1 eV.", "Direct absorption that is under 1 per μm, but can still matter in a thick piece, begins at the least direct gap of 3.17 eV.", "The polarisations' onsets lie close together: their spread, from where one reaches 1 per μm to where all do, is 0.02 eV.", "Up to 10 eV, the mean ε₂, smoothed by 0.1 eV, has peaks of 1.4 at 3.7 eV, 0.90 at 4.6 eV, 0.95 at 5.1 eV and 4.6 at 8.8 eV.", "Sunlight (AM1.5G) offers 1.2 mA/cm² above the band gap of 3.16 eV, of which a film 500 nm thick on a mirror, with no reflection at its front, absorbs 0.6. With only the radiative loss of a perfect absorber with that gap, a film's efficiency would be 1.5%. That is as uncertain as the absorption near the edge.", "The shift exceeds the gap that it corrects, so the strength of the absorption near the edge is uncertain. Where that absorption is strong, the index is uncertain too, even at long wavelengths. In a magnet one shift for all transitions is crude, and those within an ion's own shell, which colour many such crystals, are missing. r²SCAN misplaces the f levels of Eu, so the transitions from or to them are unreliable.", "The remaining notes are on the crystal's structure and ground state.", "Its Eu has a moment of about 6 μB, which marks it as trivalent, or nearly so. The real trivalent ion has no moment in its ground state, since its orbital moment, which is left out here, cancels its spin. r²SCAN also puts its one empty majority-spin 4f level at or just above the Fermi level, which closes any real gap or makes it far too narrow.", "The magnetic order is undecided, since the lowest states are too close to rank with confidence.", "The gap depends on the order: in r²SCAN and on the same k-points, another state, with opposed spins and no net moment, has a gap that is 0.18 eV wider."]}, "run_times": {"this_property": ["HSE06 single point with band energies (22 atoms, 36 k-points, bands at 4 k-points, spin-polarised): 55 s on 16 vCPUs (Intel Xeon).", "r²SCAN single point with independent-particle optics (22 atoms, 128 k-points, 64-point k-mesh for the optics, 245 bands, k·p interpolation between the k-points, spin-polarised): 40 s on 16 vCPUs (AMD EPYC).", "r²SCAN single point with independent-particle optics (22 atoms, 128 k-points, 1 k-point for the optics, 94 empty bands, spin-polarised): 2.2 min on 16 vCPUs (Intel Xeon).", "Together these used 60 vCPU-minutes."]}}